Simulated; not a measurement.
{"formula": "Sr3ErRhO6", "space_group": "R-3c", "property": "orbital make-up of the electronic states", "method": {"name": "r²SCAN, with Löwdin's projections of the states", "program": "our DFT code", "known_error": "In our tests on 61 crystals, our DFT code and VASP agreed within 0.05 eV on a centre and 1 point on a share nine times in ten, but another choice of orbitals often changes a share by 10 to 60% of itself, and typically moves a centre by 0.1 eV, or by 0.3 for an early metal's d and 0.7 for a metal's p."}, "notes": ["Our DFT code projects the states on free atoms' orbitals, made orthogonal by Löwdin's method, and our own script averages over energy, so counts and shares are approximate.", "A shell's centre is the mean energy of the middle 80% of its filled states, over all its element's atoms, and its marks are the means around their 10% and 90% points. Its count includes its share of the bonds, so a formally empty shell has one too.", "What a shell has below the lowest energy that is counted, as in the 2s bands of N, O and F, is left out, so its count can be short.", "Energies are from the valence-band top, and states are counted down to −12 eV. A shell may have gaps between its marks, so its centre is a mean and needn't be a level. Weight in a distant band can pull a mark far out, and the centre too.", "The shares of the highest filled and the lowest empty state are means over any states that are degenerate with them. Those within 0.3 eV can differ, since a flatter band nearby can outweigh that state.", "The rest of the states lies in shells that aren't named, such as most elements' outer s, or in no orbital, as between the atoms. Most metals' empty p shells aren't projected on, so their neighbours' counts and shares take in part of that weight.", "The empty d shell of Sr is projected on for the shares, and not for the counts.", "The d shells of Sr and Er are wide enough to take in part of the neighbours' states, so their weight in the filled states can be too high.", "The remaining notes are on the crystal's structure and ground state.", "Er is calculated as trivalent, with its 4f electrons held in the core, so their moment and levels are left out. Its PAW file is pslibrary's, regenerated with an added f projector that was set by agreement with VASP.", "The gap in r²SCAN is usually too narrow, but the 4f levels that are left out, above all Pr's and Tb's, can really lie inside a wide gap, and make the real one narrower still."], "values": {"filled_shells": {"Er 5d": {"electrons_per_atom": 1.3, "centre_eV": -3.44, "lower_mark_eV": -4.9, "upper_mark_eV": -1.5}, "Rh 4d": {"electrons_per_atom": 7.3, "centre_eV": -2.37, "lower_mark_eV": -4.8, "upper_mark_eV": -0.1}, "O 2p": {"electrons_per_atom": 5.1, "centre_eV": -2.95, "lower_mark_eV": -4.7, "upper_mark_eV": -1.3}}, "shares_within_0.3_eV_of_the_valence_band_top_percent": {"Rh 4d": 59, "O 2p": 35, "Sr 4d": 2, "Er 5d": 1, "the rest": 2}, "shares_within_0.3_eV_of_the_conduction_band_bottom_percent": {"Rh 4d": 53, "O 2p": 32, "Sr 4d": 6, "Er 5d": 1, "the rest": 8}, "shares_of_the_highest_filled_state_percent": {"O 2p": 49, "Rh 4d": 49, "Sr 4d": 1, "the rest": 1}, "shares_of_the_lowest_empty_state_percent": {"Rh 4d": 52, "O 2p": 27, "Sr 4d": 10, "Er 5d": 3, "the rest": 8}}, "structure": {"cell": {"a": 9.762, "c": 11.264}, "sites": [["Sr", "18e", 0.3694, 0, 0.25], ["Er", "6a", 0, 0, 0.25], ["Rh", "6b", 0, 0, 0], ["O", "36f", 0.022, 0.1778, 0.3863]], "relaxed_in": "r²SCAN", "starting_structure": "a calculated one from the Materials Project"}, "ground_state": {"method": "r²SCAN", "program": "our DFT code", "energy_above_hull_meV_per_atom": 0, "magnetic_order_without_4f_moments": "none"}, "run_times": {"this_property": ["Our DFT code, r²SCAN single point with density of states, 2 runs (22 atoms, 4×4×4 k-mesh, 8×8×8 k-mesh for the density of states): 18 to 37 s each on 16 vCPUs.", "Of these, the runs added for the analysis of the shells (methods run: r²SCAN) used 9.9 vCPU-minutes.", "Of these, the runs added for the analysis of the band edges (methods run: r²SCAN) used 4.8 vCPU-minutes.", "A calculation may also rest on runs that weren't added for it."]}}